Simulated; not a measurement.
{"formula": "Hf6PdSn2", "space_group": "P-62m", "property": "orbital make-up of the electronic states", "method": {"name": "r²SCAN, with Löwdin's projections of the states", "program": "our DFT code", "known_error": "In our tests on 61 crystals, our DFT code and VASP agreed within 0.05 eV on a centre and 1 point on a share nine times in ten, but another choice of orbitals often changes a share by 10 to 60% of itself, and typically moves a centre by 0.1 eV, or by 0.3 for an early metal's d and 0.7 for a metal's p."}, "notes": ["Our DFT code projects the states on free atoms' orbitals, made orthogonal by Löwdin's method, and our own script averages over energy, so counts and shares are approximate.", "A shell's centre is the mean energy of the middle 80% of its filled states, over all its element's atoms, and its marks are the means around their 10% and 90% points. Its count includes its share of the bonds, so a formally empty shell has one too.", "Energies are from the Fermi level, and states are counted down to −12 eV, or −17 for Hf 5d, Sn 5s and Sn 5p. A shell may have gaps between its marks, so its centre is a mean and needn't be a level. Weight in a distant band can pull a mark far out, and the centre too.", "Densities of states are of both spins, and are converged to about 5%, except beside narrow peaks and in dips. Those at the Fermi level are averaged over about 0.1 eV, so beside a steep edge they take in its tail.", "The rest of the states lies in shells that aren't named, such as most elements' outer s, or in no orbital, as between the atoms. Most metals' empty p shells aren't projected on, so their neighbours' counts and shares take in part of that weight.", "These states are calculated without spin–orbit coupling, which would split Hf 5d and Sn 5p."], "values": {"filled_shells": {"Hf 5d": {"electrons_per_atom": 3.0, "centre_eV": -1.78, "lower_mark_eV": -5.0, "upper_mark_eV": -0.3}, "Pd 4d": {"electrons_per_atom": 9.0, "centre_eV": -4.52, "lower_mark_eV": -5.1, "upper_mark_eV": -3.4}, "Sn 5s": {"electrons_per_atom": 1.3, "centre_eV": -8.14, "lower_mark_eV": -9.5, "upper_mark_eV": -4.5}, "Sn 5p": {"electrons_per_atom": 3.0, "centre_eV": -3.08, "lower_mark_eV": -5.5, "upper_mark_eV": -1.1}}, "states_at_the_fermi_level_per_eV_per_atom": 0.61, "mean_states_per_eV_per_atom_in_ranges_from_the_fermi_level": {"−1.5 to 0 eV": 0.94, "−0.3 to 0 eV": 0.69, "0 to 0.3 eV": 0.59, "0 to 1.5 eV": 0.7}, "shares_at_the_fermi_level_percent": {"Hf 5d": 83, "Sn 5p": 7, "Pd 4d": 2, "the rest": 8}, "states_at_the_fermi_level_per_eV_per_atom_of_its_element": {"Hf 5d": 0.76, "Pd 4d": 0.14, "Sn 5s": 0.01, "Sn 5p": 0.18}}, "structure": {"cell": {"a": 7.94, "c": 3.495}, "sites": [["Hf", "3f", 0.398, 0, 0], ["Hf", "3g", 0.7444, 0, 0.5], ["Pd", "1a", 0, 0, 0], ["Sn", "2d", "1/3", "2/3", 0.5]], "relaxed_in": "r²SCAN", "starting_structure": "a calculated one from the Alexandria database"}, "ground_state": {"method": "r²SCAN", "program": "our DFT code", "energy_above_hull_meV_per_atom": 0, "magnetic_order": "none"}, "notes_on_the_results": {"notes": ["Within 1.5 eV of the Fermi level the density of states, per eV and atom and averaged over about 0.1 eV, is highest (1.43) at +1.45 eV. Within 1.5 eV of the Fermi level it is lowest (0.50) at +1.00 eV."]}, "run_times": {"this_property": ["Our DFT code, r²SCAN single point with density of states (9 atoms, 250 k-points, 1,900-point k-mesh for the density of states): 40 s on 16 vCPUs (AMD EPYC)."]}}